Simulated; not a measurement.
{"property": "hyperfine couplings of a paramagnetic defect, as ESR and ENDOR would see them", "host": "4H-SiC", "formula": "SiC", "defect": "Ga on a site of Si next to S on a site of C", "symbol": "Ga_Si–S_C", "charge": 0, "spin_S": "1/2", "lies_on": "the hexagonal site of C and the hexagonal site of Si", "method": "Every coupling is calculated by DFT, and not measured, in the plane-wave PAW program VASP 6.6.1 (a patched build), with the tensors as in Szász, Hornos, Marsman and Gali (Phys. Rev. B 88, 075202). Each is under its method's name: the screened hybrid HSE06; DD-PBE0, an unscreened hybrid with a share of 1/ε∞ = 0.151 of exact exchange (with ε∞ from r²SCAN in our DFT code); the meta-GGA r²SCAN; or the GGA PBEsol. With less exact exchange a trapped carrier tends to spread further. The cell has 160 sites, on r²SCAN's lattice from our DFT code, with the Γ point alone, a cutoff of 405 eV and the PAW files C, Ga_d_GW, S_GW and Si_GW. The starting structure and the spin came from an earlier search over sites, shapes and spins, in r²SCAN and HSE06 in our DFT code. HSE06 relaxed it at that spin, aiming at forces under 0.05 eV/Å. Each method was then made self-consistent at that one structure and spin, from HSE06's orbitals. To show the one k-point's error, which is probably smaller in the hybrids, PBEsol was also run on a 2×2×2 Monkhorst–Pack mesh. The contact term includes VASP's perturbative term for the core's polarisation at C, which VASP finds with a GGA's potential in every method. It leaves out the frozen core's polarisation at Ga, S and Si. The calculation is scalar-relativistic, with no spin–orbit coupling, and so has no g shift and no orbital term. It has no vibrations either. Nuclear spins, moments and abundances are from EasySpin's table, after Stone (IAEA INDC(NDS)-0658 and 0650).", "lab_check": "For nuclei other than transition-metal guests' own, the method passed its check against 73 measured couplings of 45 centres: HSE06's median error in a coupling's size was 7%, with 65 within 30%. DD-PBE0's was 7%, r²SCAN's 10% and PBEsol's 19%. HSE06's median error in 16 measured quadrupole couplings' sizes was 8%, and 58 of 71 centres had the point group of their source's model. Signs weren't checked, and many of the measured values were read from abstracts or from others' tables. Another 8 measured centres have no finished calculation.", "known_error": "In tests in HSE06 on a few centres, the largest coupling of the atom with the most spin changed by up to 7% in a cell twice as large (5 centres, in SiC, AlN, Si₃N₄ and HfO₂), by up to 3% with a higher cutoff and finer grids (9 centres), and by under 1% when relaxed further (10). In the first two of those tests, weaker couplings changed by up to 11% and 6%. All of those were at the Γ point. For five more centres in smaller cells of InGaZnO₄, In₂O₃ and ZnO, three of them at a mean-value point, the higher cutoff and finer grids changed none by over 4%. In narrower gaps the spin reaches further, and the errors are larger: for Se⁺ in Si, in PBEsol, 512 sites on a mesh changed the nearest Si's coupling by about 20%, and a weaker one by over a factor of two. Each PAW file was tested on a few small radicals or free ions, against all-electron X2C in PySCF in the same functional, with the coupling's operator by our own code. Each isotope below has VASP's error in a for the worst test with s-like spin, and for the worst with pure p or d spin, whose a comes from polarisation alone, where there was such a test. Those errors are percentages of the all-electron HSE06 value, and a positive one lies on the side away from zero. With p or d spin, much of r²SCAN's and PBEsol's difference from HSE06 in a is this error in the core's treatment, so b and the atoms' spins compare the functionals more fairly. The field gradients weren't tested in that way. Quadrupole couplings of B, Zn, Ga, Ge and In may be somewhat off. Searching 61 defects again, with three times the random moves, found a lower state at 7 of their 183 stable charges (4%).", "definitions": "Couplings are for H = S·A·I, with the state's whole spin S, and include the sign of the isotope's magnetic moment. The isotropic part a is the contact term. The axial part b is half of the dipolar principal value of largest size, so an axial tensor has a + 2b along its axis and a − b across it. At g = 2, 28.0 MHz splits a line by 1 mT. Vzz is the electric field gradient's principal value of largest size, and η is |Vxx − Vyy|/|Vzz|. In the methods other than HSE06, b and Vzz are from the principal values whose axes lie nearest to HSE06's. An atom's spin is the net spin, in electrons, of all the space that is nearer to it than to any other atom, so a vacancy's is shared among its neighbours. The parts by angular momentum are those within its PAW sphere, which misses much of a diffuse orbital and can take in some of a neighbour's. Places are in Å from the defect's middle. They and the axes are in the Cartesian frame of the primitive cell below. A small v is a vacancy.", "notes": ["In VASP its structure or its spin's place differs clearly from the start's, so it may not be the lowest state of this charge.", "In HSE06 25% of the net spin lies on the half of the cell's atoms that are furthest from the defect and from its main spins, so the cell is too small for this state, and its couplings would be quite different in a real crystal.", "In PBEsol on the mesh a level is partly filled, or a filled one lies above an empty one, so there the state isn't a gapped ground state at this spin.", "In PBEsol the largest coupling of the atom with the most spin differs between the one k-point and the mesh by 32% of the larger, so the other methods' values may be rough too."], "structure_in_HSE06": {"in_words": "One Ga lies 0.31 Å from a 4-fold site of Si, with 3 C at 1.94 to 1.95 Å and 1 S at 2.28 Å. One S lies on a 4-fold site of C, with 3 Si at 2.16 to 2.19 Å and 1 Ga at 2.28 Å. Those two atoms are 2.28 Å apart.", "atoms_as_element_x_y_z_spin": ["Ga -0.01 0.00 -1.14 0.00", "S 0.01 0.00 1.14 0.02", "C -0.01 1.90 -1.52 0.00", "C 1.64 -0.95 -1.52 0.00", "C -1.67 -0.96 -1.52 0.00", "Si -1.78 -1.02 1.79 0.03", "Si -0.01 2.07 1.80 0.07", "Si 1.81 -1.06 1.81 0.11"]}, "spin_on_all_atoms_by_element": {"HSE06": {"C": 0.24, "Ga": 0.0, "S": 0.03, "Si": 0.73}, "DD-PBE0": {"C": 0.25, "Ga": 0.0, "S": 0.03, "Si": 0.73}, "r²SCAN": {"C": 0.24, "Ga": 0.0, "S": 0.02, "Si": 0.73}, "PBEsol": {"C": 0.27, "Ga": 0.0, "S": 0.02, "Si": 0.7}, "PBEsol on the mesh": {"C": 0.31, "Ga": 0.0, "S": 0.02, "Si": 0.68}}, "isotopes": {"³³S": {"I": "3/2", "γ/2π_MHz/T": 3.272, "Q_barn": -0.0678, "natural_abundance_percent": 0.76, "tests_on_radicals": {"with s-like spin": {"all_electron_a_in_HSE06_MHz": 230, "VASP's_error_percent": {"HSE06": 1, "r²SCAN": -3, "PBEsol": 3}}, "with pure p spin": {"all_electron_a_in_HSE06_MHz": 34.3, "VASP's_error_percent": {"HSE06": -1, "r²SCAN": -18, "PBEsol": 18}}, "VASP's_error_in_b_in_HSE06_percent": 0}}, "⁶⁹Ga": {"I": "3/2", "γ/2π_MHz/T": 10.248, "Q_barn": 0.171, "natural_abundance_percent": 60.108, "tests_on_radicals": {"with s-like spin": {"all_electron_a_in_HSE06_MHz": 1783, "VASP's_error_percent": {"HSE06": -1, "r²SCAN": -3, "PBEsol": 0}}, "with pure p spin": {"all_electron_a_in_HSE06_MHz": -310, "VASP's_error_percent": {"HSE06": 22, "r²SCAN": 31, "PBEsol": 5}}, "VASP's_error_in_b_in_HSE06_percent": -2}}, "²⁹Si": {"I": "1/2", "γ/2π_MHz/T": -8.465, "natural_abundance_percent": 4.6832, "tests_on_radicals": {"with s-like spin": {"all_electron_a_in_HSE06_MHz": -416, "VASP's_error_percent": {"HSE06": 1, "r²SCAN": -5, "PBEsol": 2}}, "with pure p spin": {"all_electron_a_in_HSE06_MHz": -145, "VASP's_error_percent": {"HSE06": 3, "r²SCAN": -15, "PBEsol": 8}}, "VASP's_error_in_b_in_HSE06_percent": -1}}, "¹³C": {"I": "1/2", "γ/2π_MHz/T": 10.708, "natural_abundance_percent": 1.07, "tests_on_radicals": {"with s-like spin": {"all_electron_a_in_HSE06_MHz": 288, "VASP's_error_percent": {"HSE06": 1, "r²SCAN": 9, "PBEsol": 5}}, "with pure p spin": {"all_electron_a_in_HSE06_MHz": 83.2, "VASP's_error_percent": {"HSE06": 5, "r²SCAN": 40, "PBEsol": 19}}, "VASP's_error_in_b_in_HSE06_percent": 3}}}, "about_the_shells": "No symmetry was imposed on the runs. The approximate point group has those of the crystal's operations that keep the nearby atoms within 0.07 Å (0.2 Å in a flexible network, if its bonds match), and the main spins and their couplings within 15%, in HSE06 or on a mesh if one was run. Spins and tensors are averaged over it, since the supercell and its k-point often have less symmetry than the defect. Where they split like nuclei by more than that, the group found is too low. A shell is the nuclei of one element that lie about as far from the defect's middle and whose principal values match within about 5% of the largest, by symmetry or by chance. Its values are their mean, and its place, neighbours and axis are those of one of them. Only the defect's own atoms, those with the most spin and the most strongly coupled are given, and none that lies nearly as close to the defect's image in the next cell. The values are for one frozen structure, whose spin can be gathered on fewer atoms than ESR finds. A real centre that hops or tunnels between like distortions shows their average, and one on another of the host's sites may differ.", "shells": [{"nucleus": "³³S", "count": 1, "role": "the defect's own", "place_Å": "0.01 0.00 1.14", "from_the_nearest_atom_with_the_most_spin_Å": 2.19, "neighbours": "3 Si at 2.16 to 2.19 Å and 1 Ga at 2.28 Å", "spin_on_each_atom": {"HSE06": 0.025, "DD-PBE0": 0.025, "r²SCAN": 0.024, "PBEsol": 0.024, "PBEsol on the mesh": 0.02}, "spin_in_its_sphere_in_HSE06": {"s": 0.011, "p": 0.004, "d": 0.003}, "isotropic_a_MHz": {"HSE06": 62.4, "DD-PBE0": 60.9, "r²SCAN": 59.2, "PBEsol": 56.5, "PBEsol on the mesh": 45.3}, "axial_b_MHz": {"HSE06": 1.59, "DD-PBE0": 1.52, "r²SCAN": 1.64, "PBEsol": 1.28, "PBEsol on the mesh": 1.21}, "principal_values_in_HSE06_MHz": [65.6, 61.6, 60.0], "axis_of_b_in_HSE06": "0.27 0.08 0.96", "quadrupole_coupling_eQVzz/h_MHz": {"HSE06": 6.48, "DD-PBE0": 6.32, "r²SCAN": 6.33, "PBEsol": 5.55, "PBEsol on the mesh": 6.12}, "η_in_HSE06": 0.35}, {"nucleus": "⁶⁹Ga", "count": 1, "role": "the defect's own", "caution": "Some of these results are doubtful; see the notes after them.", "place_Å": "-0.01 0.00 -1.14", "from_the_nearest_atom_with_the_most_spin_Å": 3.63, "neighbours": "3 C at 1.94 to 1.95 Å and 1 S at 2.28 Å", "spin_on_each_atom": {"HSE06": 0.0, "DD-PBE0": 0.0, "r²SCAN": 0.0, "PBEsol": 0.0, "PBEsol on the mesh": 0.0}, "isotropic_a_MHz": {"HSE06": 4.23, "DD-PBE0": 4.58, "r²SCAN": 4.25, "PBEsol": 5.83, "PBEsol on the mesh": 0.94}, "axial_b_MHz": {"HSE06": -0.19, "DD-PBE0": -0.16, "r²SCAN": -0.22, "PBEsol": -0.08, "PBEsol on the mesh": -0.08}, "principal_values_in_HSE06_MHz": [4.44, 4.39, 3.85], "axis_of_b_in_HSE06": "0.11 -0.04 0.99", "quadrupole_coupling_eQVzz/h_MHz": {"HSE06": 69.9, "DD-PBE0": 69.0, "r²SCAN": 68.7, "PBEsol": 66.8, "PBEsol on the mesh": 66.8}, "η_in_HSE06": 0.05, "notes_on_the_results": {"caution": ["Between the one k-point and the mesh, PBEsol differs by over a third in this shell's largest hyperfine coupling, so every method is rough there."]}}, {"nucleus": "²⁹Si", "count": 1, "role": "the one with the most spin in HSE06", "place_Å": "1.81 -1.06 1.81", "neighbours": "3 C at 1.83 to 1.84 Å and 1 S at 2.19 Å", "spin_on_each_atom": {"HSE06": 0.114, "DD-PBE0": 0.109, "r²SCAN": 0.126, "PBEsol": 0.093, "PBEsol on the mesh": 0.078}, "spin_in_its_sphere_in_HSE06": {"s": 0.004, "p": 0.04, "d": 0.008}, "isotropic_a_MHz": {"HSE06": -26.0, "DD-PBE0": -23.9, "r²SCAN": -32.3, "PBEsol": -22.0, "PBEsol on the mesh": -12.4}, "axial_b_MHz": {"HSE06": -13.5, "DD-PBE0": -13.1, "r²SCAN": -14.9, "PBEsol": -11.5, "PBEsol on the mesh": -8.99}, "principal_values_in_HSE06_MHz": [-52.9, -12.7, -12.5], "axis_of_b_in_HSE06": "0.82 -0.41 0.40"}, {"nucleus": "¹³C", "count": 1, "caution": "Some of these results are doubtful; see the notes after them.", "place_Å": "1.55 -0.90 3.63", "from_the_nearest_atom_with_the_most_spin_Å": 1.84, "neighbours": "4 Si at 1.84 to 1.89 Å", "spin_on_each_atom": {"HSE06": 0.015, "DD-PBE0": 0.015, "r²SCAN": 0.015, "PBEsol": 0.016, "PBEsol on the mesh": 0.014}, "spin_in_its_sphere_in_HSE06": {"s": 0.005, "p": -0.005}, "isotropic_a_MHz": {"HSE06": 41.4, "DD-PBE0": 41.1, "r²SCAN": 42.5, "PBEsol": 40.2, "PBEsol on the mesh": 22.4}, "core's_part_of_a_in_HSE06_MHz": 2.37, "axial_b_MHz": {"HSE06": -0.66, "DD-PBE0": -0.57, "r²SCAN": -0.7, "PBEsol": -0.29, "PBEsol on the mesh": -0.08}, "principal_values_in_HSE06_MHz": [42.3, 41.8, 40.1], "axis_of_b_in_HSE06": "0.70 -0.47 -0.54", "notes_on_the_results": {"caution": ["Between the one k-point and the mesh, PBEsol differs by over a third in this shell's largest hyperfine coupling, so every method is rough there."]}}, {"nucleus": "¹³C", "count": 1, "caution": "Some of these results are doubtful; see the notes after them.", "place_Å": "3.07 -5.33 1.07", "from_the_nearest_atom_with_the_most_spin_Å": 4.52, "neighbours": "4 Si at 1.87 to 1.90 Å", "spin_on_each_atom": {"HSE06": 0.011, "DD-PBE0": 0.01, "r²SCAN": 0.011, "PBEsol": 0.011, "PBEsol on the mesh": 0.01}, "spin_in_its_sphere_in_HSE06": {"s": 0.005, "p": 0.002}, "isotropic_a_MHz": {"HSE06": 35.7, "DD-PBE0": 35.2, "r²SCAN": 34.6, "PBEsol": 33.6, "PBEsol on the mesh": 20.0}, "core's_part_of_a_in_HSE06_MHz": 0.69, "axial_b_MHz": {"HSE06": 0.61, "DD-PBE0": 0.59, "r²SCAN": 0.61, "PBEsol": 0.5, "PBEsol on the mesh": 0.34}, "principal_values_in_HSE06_MHz": [36.9, 35.4, 34.8], "axis_of_b_in_HSE06": "0.29 0.29 0.91", "notes_on_the_results": {"caution": ["Between the one k-point and the mesh, PBEsol differs by over a third in this shell's largest hyperfine coupling, so every method is rough there."]}}, {"nucleus": "²⁹Si", "count": 1, "caution": "Some of these results are doubtful; see the notes after them.", "place_Å": "0.00 -3.57 1.69", "from_the_nearest_atom_with_the_most_spin_Å": 3.1, "neighbours": "4 C at 1.87 to 1.89 Å", "spin_on_each_atom": {"HSE06": 0.016, "DD-PBE0": 0.016, "r²SCAN": 0.016, "PBEsol": 0.016, "PBEsol on the mesh": 0.014}, "spin_in_its_sphere_in_HSE06": {"s": 0.004, "p": 0.003, "d": 0.002}, "isotropic_a_MHz": {"HSE06": -34.3, "DD-PBE0": -34.4, "r²SCAN": -34.9, "PBEsol": -35.5, "PBEsol on the mesh": -12.8}, "axial_b_MHz": {"HSE06": -1.18, "DD-PBE0": -1.18, "r²SCAN": -1.32, "PBEsol": -1.13, "PBEsol on the mesh": -1.12}, "principal_values_in_HSE06_MHz": [-36.7, -33.2, -33.1], "axis_of_b_in_HSE06": "0.05 -0.22 0.97", "notes_on_the_results": {"caution": ["Between the one k-point and the mesh, PBEsol differs by over a third in this shell's largest hyperfine coupling, so every method is rough there."]}}, {"nucleus": "¹³C", "count": 1, "place_Å": "3.07 1.77 3.58", "from_the_nearest_atom_with_the_most_spin_Å": 3.56, "neighbours": "4 Si at 1.88 to 1.89 Å", "spin_on_each_atom": {"HSE06": 0.006, "DD-PBE0": 0.006, "r²SCAN": 0.007, "PBEsol": 0.007, "PBEsol on the mesh": 0.008}, "spin_in_its_sphere_in_HSE06": {"s": 0.004}, "isotropic_a_MHz": {"HSE06": 34.0, "DD-PBE0": 33.5, "r²SCAN": 33.5, "PBEsol": 33.1, "PBEsol on the mesh": 37.5}, "core's_part_of_a_in_HSE06_MHz": 1.13, "axial_b_MHz": {"HSE06": -0.18, "DD-PBE0": -0.17, "r²SCAN": -0.15, "PBEsol": -0.14, "PBEsol on the mesh": -0.08}, "principal_values_in_HSE06_MHz": [34.3, 34.0, 33.6], "axis_of_b_in_HSE06": "0.80 -0.25 -0.54"}, {"nucleus": "²⁹Si", "count": 1, "place_Å": "-0.01 2.07 1.80", "from_the_nearest_atom_with_the_most_spin_Å": 3.62, "neighbours": "3 C at 1.84 Å and 1 S at 2.17 Å", "spin_on_each_atom": {"HSE06": 0.074, "DD-PBE0": 0.073, "r²SCAN": 0.074, "PBEsol": 0.067, "PBEsol on the mesh": 0.054}, "spin_in_its_sphere_in_HSE06": {"s": 0.002, "p": 0.023, "d": 0.006}, "isotropic_a_MHz": {"HSE06": -11.0, "DD-PBE0": -9.86, "r²SCAN": -17.2, "PBEsol": -9.04, "PBEsol on the mesh": -8.44}, "axial_b_MHz": {"HSE06": -7.91, "DD-PBE0": -7.92, "r²SCAN": -8.12, "PBEsol": -7.27, "PBEsol on the mesh": -6.0}, "principal_values_in_HSE06_MHz": [-26.8, -3.29, -2.9], "axis_of_b_in_HSE06": "0.09 0.93 0.36"}], "agreement_between_methods": {"about": "Each is against HSE06. The overlap is 1 − Σ|s − s′|/Σ(|s| + |s′|) over all atoms, and is 1 where their spins are the same. The counts and the mean are over the shells above that have a principal value of 5 MHz or more in HSE06, and the mean is of the changes' sizes, in the principal value whose axis lies nearest to that of HSE06's largest.", "DD-PBE0": {"overlap_of_the_atoms'_spins": 0.99, "shells_with_the_same_sign_of_a": "7 of 7", "same_strongest_shell": true, "mean_change_in_the_largest_principal_value_percent": 2}, "r²SCAN": {"overlap_of_the_atoms'_spins": 0.97, "shells_with_the_same_sign_of_a": "7 of 7", "same_strongest_shell": true, "mean_change_in_the_largest_principal_value_percent": 8}, "PBEsol": {"overlap_of_the_atoms'_spins": 0.95, "shells_with_the_same_sign_of_a": "7 of 7", "same_strongest_shell": true, "mean_change_in_the_largest_principal_value_percent": 8}}, "host_crystal": {"space_group": "P6_3mc", "primitive_cell_Å": ["3.0779 0.0000 0.0000", "-1.5390 2.6655 0.0000", "0.0000 0.0000 10.0772"], "supercell_matrix": [[0, 4, 0], [2, -1, -1], [-5, -2, 0]], "nearest_image_Å": 12.3}, "run_times": ["a rough start in PBEsol or PBEsol+U, an HSE06 relaxation, and the couplings in HSE06 and then in the three other methods, and in PBEsol on a mesh, in VASP (160 atoms): 13,794 s on 16 vCPUs (Intel Xeon)."]}